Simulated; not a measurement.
{"formula": "Mn3Fe2Si3", "space_group": "P6_3/mcm", "property": "surface energy and work function", "of": {"face": "(1 0 -1 1)", "termination": "Mn, with FeSi at 0.63 Å beneath it as cut"}, "method": {"name": "r²SCAN on a slab", "program": "dft", "known_error": "In our r²SCAN tests on four faces of Fe and Ni, work functions were 0.25 to 1.0 eV too low, and Fe's mean surface energy matched measurement; other magnets' are untested."}, "notes": ["The slab was started in the crystal's magnetic order, and no other was tried at the face.", "The surface stress is rough: in our test on one face of a metal, it went from 0.8 to 1.9 N/m with the mesh and the thickness.", "The moments are sizes, for each element's outermost atoms, however deep those lie. Each is within a sphere whose radius is about 0.4 of its atom's shortest bond, so a change in that bond at the face changes the value by that alone.", "The cut isn't flat, but goes round some atoms.", "The cut breaks 19.0 Mn–Mn (2.86 to 2.87 Å), 19.0 Mn–Si (2.42 to 2.61 Å), 11.4 Fe–Si (2.41 Å), 11.4 Mn–Fe (2.94 Å) and 3.8 Fe–Fe (2.35 Å) bonds per nm², for the two new faces together.", "The slab is bare and stoichiometric. A learned potential (PET-OMat) chose its cut and starting positions, from which r²SCAN relaxed it. A reconstruction may have been missed, and no other thickness was tried.", "The remaining notes are on the crystal's structure and ground state.", "r²SCAN can give a metal moments that are too large, or that the real one lacks, and can choose the wrong order.", "r²SCAN's large moments on Mn made several metals' volumes over 5% too large in our tests."], "structure": {"cell": {"a": 6.919, "c": 4.702}, "sites": [["Mn", "6g", 0.2384, 0, 0.25], ["Fe", "4d", "1/3", "2/3", 0], ["Si", "6g", 0.5978, 0, 0.25]], "relaxed_in": "r²SCAN", "starting_structure": "a calculated one from the Open Quantum Materials Database", "slab": {"atoms": 48, "thickness_A": 11.1, "surface_cell": {"a": 6.92, "b": 8.37, "gamma": 65.6}}}, "values": {"surface_energy_J_per_m2": 1.98, "work_function_eV": 4.18, "tensile_surface_stress_averaged_over_directions_N_per_m": 1.7, "outer_atoms_move_out_from_slab_middle_A": {"Mn": -0.1}, "moment_within_spheres_of_topmost_atoms_μB": {"Mn": 3.68, "Fe": 2.38}, "their_moment_within_spheres_in_the_crystal_μB": {"Mn": 3.2, "Fe": 1.89}}, "ground_state": {"method": "r²SCAN", "program": "dft", "energy_above_hull_meV_per_atom": 0, "magnetic_order": "ferromagnetic"}, "notes_on_the_results": {"notes": ["Another cut of this face gives 2.09 J/m²."]}, "run_times": {"this_property": ["The learned potential PET-OMat, first guess at the structure, which DFT may not use (16 atoms): 8 s on 4 vCPUs (AMD EPYC).", "The learned potential PET-OMat, screening and relaxations of candidate slabs, 3 runs (at most 96 atoms): from 52 s (1 face) to 2.4 min (11 faces) on 16 vCPUs, summing to 4.3 min.", "r²SCAN relaxation in a fixed cell, 5 runs (spin-polarised, cell with vacuum): from 56 s (32 atoms, 48 k-points, 4 steps) to 3.2 min (48 atoms, 30 k-points, 5 steps) on 16 vCPUs (AMD EPYC), summing to 10 min.", "r²SCAN single point, 8 runs (spin-polarised): from 22 s (16 atoms, 896 k-points) to 3.0 min (48 atoms, 56 k-points, cell with vacuum) on 16 vCPUs (AMD EPYC), summing to 13 min.", "Together these used 7.2 vCPU-hours.", "These runs were for 5 cuts of its faces together."]}}